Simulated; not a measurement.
{"material": "amorphous SiO₂/largely crystalline HfO₂ with an oxide layer of 75% P and 25% Li", "family": "dipole layers between amorphous silica and largely crystalline hafnia", "design": {"dopant": "Li", "codopant": "P", "share": 75}, "added_cations_1e14_per_cm2": {"Li": 1.81, "P": 5.44}, "method": "Learned potentials made this structure. NEP89 quenched the two films, and PET-MAD relaxed them, and then, with every mass set to 25 u, melted the middle of the stack at 5000 K, held it at 3200 K for 4.5 ps, cooled it to 1400 K in 9 ps and then to 100 K, and relaxed it. r²SCAN in our DFT code at 500 eV (PAW, Γ point, dipole correction) then relaxed it for up to 12 steps, towards 0.12 eV/Å. Atoms tagged 0 stayed where the potentials put them, and those tagged 2 moved as one body. The undoped stacks' and crystalline oxides' values were calculated beforehand in our DFT code, with the same PAW files. A threshold shift is the vacuum step of a blank, which is the same stack with a layer of HfO₂, less this stack's. In trials with P alone, no chain of bonds joined the silica to the hafnia in 3 of 16 cells. The shift of such a cell is that of two separate faces with the oxide between them, and not of a bonded gate stack.", "check_against_measurements": {"summary": "This method missed its check against measured shifts twice. At first, against the stack with no layer, only three of La, Al, Y, Mg and Sc had the right sign, where four were asked. The blank was brought in after that, and Ti, Ta, Sr and three lanthanides were tried, the last with Y standing in for them in the melt. Differences between layers were then 0.32 V off (root mean square), where 0.25 was allowed and predicting no change gives 0.44. Against the blank, ten of the 11 shifts were too negative, and two of the three measured as positive weren't reproduced. The most negative shift was about twice the largest reported for it, and for the four new elements with negative measured shifts, differences were no better than predicting none. So the check supports a large change's direction, and not its size. Most measured doses are unknown, and two values are inferred from abstracts. The other elements, and the gap, thickness and energy, are unchecked.", "properties": {"threshold shift": {"bar": "missed, with differences between layers 0.32 V off, where 0.25 was allowed and predicting no change gives 0.44, and two of three measured positive shifts not reproduced", "least_change_taken_as_resolved": "0.75 V"}}}, "limits": "There is no silicon channel, gate metal or fixed charge, and the layer was put at the interface by hand. The potentials have no explicit long-range electrostatics. PET-MAD's energies favour large dipoles more than r²SCAN's do, so it probably exaggerates differences between layers. The slab's free faces can set its gap. The melt's height is fixed by an assumed volume for each oxide, which the added thickness mostly repeats.", "zero_of_the_shifts": "The blank only adds HfO₂ to HfO₂, which should shift nothing, yet its vacuum step lies 0.26 ± 0.05 V from that of the stack with no layer, for an unknown cause. So the zero of these shifts is unsure by about that much, and those from the blank were mostly more negative than the measured ones.", "cells": 127, "threshold_shift_V": {"mean": -0.681, "standard_error": 0.123}, "added_thickness_angstrom": {"mean": 3.216, "standard_error": 0.028}, "slab_gap_r2SCAN_plus_HSE06_opening_eV": {"mean": 4.635, "standard_error": 0.076}, "energy_per_cation_from_crystalline_oxide_eV": {"mean": -0.931, "standard_error": 0.033}, "single_cells_shifts_V": [1.07, -0.67, 0.59, 0.07, -4.1, 1.46, -0.26, -0.21, -1.0, -3.21, -1.77, -2.41, -1.42, -0.35, -1.19, 0.79, -3.55, -0.22, -0.43, 0.94, -0.74, 0.25, -1.12, -2.96, 1.17, -1.76, -1.21, -1.48, 2.2, 0.06, -1.62, -3.4, -3.38, 1.49, 0.5, -2.85, -0.56, 0.92, 0.29, 1.05, -0.24, -1.91, -1.55, -1.87, 0.47, 0.36, -0.52, -0.28, -0.78, 0.01, -1.93, -0.16, -1.15, -0.2, 0.48, -1.85, -1.15, 1.36, -1.3, -1.03, -1.01, -0.18, -0.54, -2.2, -0.58, -0.65, 0.14, 2.04, -1.65, -2.85, -0.49, -2.04, -1.27, 0.35, -1.53, -1.65, -0.37, -1.36, -1.57, -0.05, 1.87, 0.18, -1.33, -2.49, -2.43, 1.33, -0.33, -3.11, -1.3, -0.85, 0.49, 1.44, 2.29, 0.07, -1.35, -1.21, -0.04, -1.49, -2.29, -3.0, -1.92, 0.0, 0.24, -3.28, -0.61, 0.39, 0.51, -2.38, -0.01, -0.72, -0.78, -3.03, -1.23, 0.85, 1.22, -0.24, -0.95, -0.13, -0.3, -1.97, 2.16, 2.82, -0.21, -0.98, -0.5, -1.14, -1.02], "report": "Means over 127 cells, each ± its standard error. Learned potentials melted, quenched and relaxed them, and r²SCAN relaxed their middles further.\nLeft out: 1 because the gap was under 0.2 eV.\nThreshold shift from the blank: −0.68 ± 0.12 V. Single cells scatter by 1.38 V, with quartiles of −1.54, −0.61 and +0.16 V.\nThat is a dipole of −0.25 ± 0.04 D for each added cation, counted positive where the hafnia's side is positive.\nFrom the stack with no layer, the shift would be −0.42 ± 0.12 V. The check against measurements didn't settle which zero is better.\nFormal ionic charges on the same atoms, with no electronic screening, would give −1.11 ± 0.32 V from the blank.\nIn 4 of the cells, HSE06 at fixed atoms moves the shift by +0.02 ± 0.02 V. That isn't included.\nNo measured shift was compared for Li.\nNo measured shift was compared for P.\nLi: effective coordination number 2.9, with Li–O bonds of 1.93 Å. Of its oxygens, 20% also bind Si and 40% Hf. Its depths have a standard deviation of 2.2 Å.\nP: effective coordination number 3.9, with P–O bonds of 1.54 Å. Of its oxygens, 15% also bind Si and 65% Hf. Its depths have a standard deviation of 1.7 Å.\nAgainst the stack with no layer, Si–O–Si bridges change by +1.8 ± 0.2 a cell, and oxygens on just one Si by −3.4 ± 0.3. Against the blank, whose HfO₂ itself opens about two bridges, they change by +3.8 ± 0.1 and −7.5 ± 0.3.\nThickness added to the stack with no layer: +3.22 ± 0.03 Å. The melt was held 3.05 Å taller, by an assumed 42.1 Å³ for each added cation with its oxygen, so this thickness mostly repeats an input.\nGap of the whole slab: 4.64 ± 0.08 eV, against 5.09 in the blank. It is r²SCAN's mean of 3.56 eV, plus the 1.07 eV that HSE06 adds in 4 of the cells.\nIn r²SCAN the highest filled state lies 95% on O, with 40% in the two unmelted outer layers. In r²SCAN the lowest empty state lies 47% on O, 43% on Hf, 9% on Si, with 67% in the two unmelted outer layers. A state's shares are as our DFT code divides it among the atoms, and another division would give other shares.\nEnergy to take in a cation from Li₂O (space group 225, relaxed in r²SCAN in VASP) and P₂O₅ (space group 62, relaxed in r²SCAN in VASP): −0.93 ± 0.03 eV. It includes what the fast quench leaves in the glass.\nIn trials with P alone, no chain of bonds joined the silica to the hafnia in 3 of 16 cells. The shift of such a cell is that of two separate faces with the oxide between them, and not of a bonded gate stack.\nr²SCAN's root mean square force on the melted atoms was 0.28 eV/Å before it relaxed them. The largest force left in a cell has a median of 0.10 eV/Å, and is at most 4.38.", "run_times": ["melt and quench of 2 cells with the learned potential PET-MAD, 64 runs (168 atoms): 2,181 to 4,657 s each on 4 vCPUs (AMD EPYC, Intel Xeon).", "r²SCAN relaxation in our DFT code, 128 runs (168 atoms): 106 to 568 s each on 16 vCPUs (AMD EPYC, Intel Xeon).", "HSE06 single point in our DFT code, 4 runs (168 atoms): 390 to 736 s each on 16 vCPUs (AMD EPYC, Intel Xeon)."]}